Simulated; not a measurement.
{"formula": "CuNb3O8", "space_group": "P2_1/c", "property": "refractive index and optical absorption", "method": {"name": "r²SCAN by independent particles, moved to HSE06's gap, without excitons, local fields, phonons or spin–orbit coupling", "program": "dft", "known_error": "In our tests on 54 crystals with direct gaps over 1.2 eV, it missed the refractive index measured below the gap by 3% on average, while Abbe numbers were about a quarter too high, and absorption near the edge was often only half the measured."}, "notes": ["The onsets share the error of HSE06's gap. In our tests on nine compounds of Cu with an early transition metal, HSE06 was usually too wide, by 0.3 eV on average, and in two such oxides of Ag it was within 0.25.", "Coordinates of k are in the reciprocal axes of the conventional cell.", "The remaining notes are on the crystal's structure and ground state.", "r²SCAN binds monovalent Cu in oxides too weakly against divalent Cu and the metal, by about 0.1 eV for each Cu atom in our test against measurement. So it makes Cu₂O unstable against CuO and Cu, though the real one is stable.", "r²SCAN puts Cu's and Ag's filled d levels too high, so such a compound's gap is typically 0.8 to 1.5 eV too narrow, and can close."], "caution": "Some of these results are doubtful; see the notes after them.", "structure": {"cell": {"a": 7.523, "b": 5.047, "c": 15.314, "beta": 107.36}, "sites": [["Cu", "4e", 0.2407, 0.244, 0.0801], ["Nb", "4e", 0.0164, 0.7448, 0.1645], ["Nb", "4e", 0.2479, 0.7494, 0.4242], ["Nb", "4e", 0.4912, 0.2378, 0.3323], ["O", "4e", 0.0032, 0.0692, 0.0987], ["O", "4e", 0.085, 0.581, 0.7844], ["O", "4e", 0.1475, 0.0734, 0.4527], ["O", "4e", 0.2349, 0.6025, 0.155], ["O", "4e", 0.2782, 0.078, 0.8452], ["O", "4e", 0.3507, 0.6028, 0.5388], ["O", "4e", 0.416, 0.0725, 0.2182], ["O", "4e", 0.4585, 0.5736, 0.8995]], "relaxed_in": "r²SCAN", "starting_structure": "a calculated one from the Materials Project"}, "values": {"refractive_index_at_long_wavelengths": 2.68, "electronic_permittivity": 7.2, "refractive_index_at_589_nm": 3.11, "refractive_index_at_589_nm_by_polarisation": {"nearly perpendicular to the bc plane": 2.93, "at 7° from c": 3.23, "along b": 3.19}, "birefringence_at_long_wavelengths": 0.236, "birefringence_at_589_nm": 0.298, "abbe_number": null, "onset_of_direct_absorption_at_1_per_μm_eV": 1.86, "onset_above_band_gap_eV": 0.09, "onset_of_direct_absorption_at_10_per_μm_eV": 1.95, "direct_absorption_at_589_nm_per_μm": 24, "efficiency_of_an_ideal_solar_cell_0.5_μm_thick_by_direct_absorption_percent": 24.2}, "ground_state": {"method": "r²SCAN", "program": "dft", "energy_above_hull_meV_per_atom": 18, "magnetic_order": "none"}, "notes_on_the_results": {"notes": ["Every transition is moved up by 0.93 eV, which makes the least direct gap 1.86 eV, as in HSE06. The band gap in HSE06 is 1.78 eV, and without phonons nothing is absorbed between the two.", "The transition across r²SCAN's least direct gap, at a point near k = (0, 0.36, 0), is forbidden or nearly so: its Kane energy 2|p|²/m is under 0.01 eV. No transition at that point up to 3.0 eV higher has a mean Kane energy of 1 eV. But absorption is strong just above that gap, so the transition across the least direct gap doesn't describe the edge.", "The polarisations' onsets lie close together: their spread, from where one reaches 1 per μm to where all do, is 0.02 eV.", "Up to 9 eV, the mean ε₂, smoothed, has peaks of 5.8 at 2.1 eV, 7.1 at 2.7 eV and 8.1 at 6.5 eV.", "Light of 589 nm lies above the direct gap, so the index there is the real part of a complex one, which we haven't tested and which can change fast with the wavelength. The mean index doesn't rise from 656 nm to 486, where it is 3.62 and 3.26, so it has no Abbe number.", "Sunlight (AM1.5G) offers 20.2 mA/cm² above the band gap of 1.78 eV, of which a film 500 nm thick on a mirror, with no reflection at its front, absorbs 17.8. With only the radiative loss of a perfect absorber with that gap, a film's efficiency would be 24.2%. That is as uncertain as the absorption near the edge.", "The shift exceeds the gap that it corrects, so the strength of the absorption near the edge is uncertain."]}, "run_times": {"this_property": ["HSE06 single point with band energies (48 atoms, 32 k-points, bands at 2 k-points): 5.5 min on 32 vCPUs (AMD EPYC).", "r²SCAN single point with independent-particle optics, 2 runs (48 atoms, 72 k-points): 69 s (1 k-point for the optics, 119 empty bands) and 22 min (187 empty bands) on 16 vCPUs.", "Together these used 9.2 vCPU-hours."]}}